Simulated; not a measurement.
{"formula": "Ba6As2NSe", "space_group": "P2_1/c", "property": "orbital make-up of the electronic states", "method": {"name": "r²SCAN+rVV10, with Löwdin's projections of the states", "program": "our DFT code", "known_error": "In our tests on 61 crystals, our DFT code and VASP agreed within 0.05 eV on a centre and 1 point on a share nine times in ten, but another choice of orbitals often changes a share by 10 to 60% of itself, and typically moves a centre by 0.1 eV, or by 0.3 for an early metal's d and 0.7 for a metal's p."}, "notes": ["Our DFT code projects the states on free atoms' orbitals, made orthogonal by Löwdin's method, and our own script averages over energy, so counts and shares are approximate.", "A shell's centre is the mean energy of the middle 80% of its filled states, over all its element's atoms, and its marks are the means around their 10% and 90% points. Its count includes its share of the bonds, so a formally empty shell has one too.", "What a shell has below the lowest energy that is counted, as in the 2s bands of N, O and F, is left out, so its count can be short.", "Energies are from the Fermi level, and states are counted down to −12 eV, or −17 for Ba 5p and As 4s. A shell may have gaps between its marks, so its centre is a mean and needn't be a level. Weight in a distant band can pull a mark far out, and the centre too.", "Densities of states are of both spins, and are converged to about 5%, except beside narrow peaks and in dips. Those at the Fermi level are averaged over about 0.1 eV, so beside a steep edge they take in its tail.", "The rest of the states lies in shells that aren't named, such as most elements' outer s, or in no orbital, as between the atoms. Most metals' empty p shells aren't projected on, so their neighbours' counts and shares take in part of that weight.", "The empty d shell of Ba is projected on for the shares, and not for the counts.", "The d shell of Ba is wide enough to take in part of the neighbours' states, so its weight at the Fermi level can be too high.", "These states are calculated without spin–orbit coupling, which would split Ba 5p and Se 4p."], "caution": "The crystal's structure or ground state is in some doubt; see the notes after the results.", "structure": {"cell": {"a": 7.481, "b": 8.516, "c": 13.305, "beta": 124.09}, "sites": [["Ba", "4e", 0.0937, 0.2082, 0.4349], ["Ba", "4e", 0.2341, 0.6696, 0.4358], ["Ba", "4e", 0.36, 0.0471, 0.229], ["As", "4e", 0.2026, 0.0973, 0.748], ["N", "2a", 0, 0, 0], ["Se", "2d", 0.5, 0, 0.5]], "relaxed_in": "r²SCAN+rVV10", "starting_structure": "a calculated one from the Alexandria database"}, "values": {"filled_shells": {"Ba 5p": {"electrons_per_atom": 6.0, "centre_eV": -14.26, "lower_mark_eV": -14.9, "upper_mark_eV": -13.5}, "As 4s": {"electrons_per_atom": 1.8, "centre_eV": -10.04, "lower_mark_eV": -10.8, "upper_mark_eV": -9.9}, "As 4p": {"electrons_per_atom": 4.8, "centre_eV": -2.08, "lower_mark_eV": -2.6, "upper_mark_eV": -1.6}, "N 2p": {"electrons_per_atom": 4.8, "centre_eV": -1.89, "lower_mark_eV": -2.5, "upper_mark_eV": -1.6}, "Se 4p": {"electrons_per_atom": 5.3, "centre_eV": -3.51, "lower_mark_eV": -3.7, "upper_mark_eV": -2.5}}, "states_at_the_fermi_level_per_eV_per_atom": 0.26, "mean_states_per_eV_per_atom_in_ranges_from_the_fermi_level": {"−1.5 to 0 eV": 0.071, "−0.3 to 0 eV": 0.26, "0 to 0.3 eV": 0.48, "0 to 1.5 eV": 0.79}, "shares_at_the_fermi_level_percent": {"Ba 5d": 69, "As 4p": 7, "Se 4p": 2, "N 2p": 2, "As 4s": 1, "the rest": 20}, "states_at_the_fermi_level_per_eV_per_atom_of_its_element": {"Ba 5d": 0.3, "As 4s": 0.013, "As 4p": 0.087, "N 2p": 0.043, "Se 4p": 0.043}}, "ground_state": {"method": "r²SCAN+rVV10", "program": "our DFT code", "energy_above_hull_meV_per_atom": 73, "magnetic_order": "ferromagnetic"}, "notes_on_the_results": {"notes": ["Within 1.5 eV of the Fermi level the density of states, per eV and atom and averaged over about 0.1 eV, is highest (1.12) at +1.10 eV. It stays above half of that from +0.38 to +1.38 eV. Unaveraged, it is under 0.002, as in a gap or a very light band, from about −1.48 to −0.78 eV.", "The remaining notes are on the crystal's structure and ground state.", "DFT often gives a metal weak moments that the real one lacks, so this one's may not be real."]}, "run_times": {"this_property": ["Our DFT code, r²SCAN+rVV10 single point with density of states, 2 runs (20 atoms, 80 k-points, 432-point k-mesh for the density of states, spin-polarised): 5.5 to 6.1 min each on 16 vCPUs (Intel Xeon).", "Of these, the runs added for the analysis of the shells (methods run: r²SCAN+rVV10) used 88 vCPU-minutes.", "Of these, the runs added for the analysis of the Fermi level (methods run: r²SCAN+rVV10) used 98 vCPU-minutes.", "A calculation may also rest on runs that weren't added for it."]}}